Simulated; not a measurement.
{"formula": "CmBr2", "space_group": "P6_3/mmc", "property": "refractive index and optical absorption", "method": {"name": "r²SCAN+rVV10 by independent particles, moved to HSE06's gap, without excitons, local fields, phonons or spin–orbit coupling", "program": "dft", "known_error": "We have no test on magnets, and in our tests on 54 other crystals with direct gaps over 1.2 eV, it missed the refractive index measured below the gap by 3% on average."}, "notes": ["The onsets share the error of HSE06's gap. We have no test on such magnets, and in our tests on four magnetic dioxides of actinides HSE06 missed the measured gap by 0.3 eV on average.", "The remaining notes are on the crystal's structure and ground state.", "Nearly all the compounds of Cm from which the hull is built are copies of like elements' compounds, so a missing competing phase is likelier than usual.", "r²SCAN+rVV10 can choose the wrong magnetic order, or give one to a crystal that really has none."], "caution": "Some of these results are doubtful; see the notes after them.", "values": {"refractive_index_at_long_wavelengths": 2.3, "electronic_permittivity": 5.29, "refractive_index_at_589_nm": 2.49, "refractive_index_at_589_nm_by_polarisation": {"across c": 2.65, "along c": 2.15}, "birefringence_at_long_wavelengths": 0.311, "birefringence_at_589_nm": 0.494, "abbe_number": null, "onset_of_direct_absorption_at_1_per_μm_eV": 2.32, "onset_above_band_gap_eV": 0.88, "onset_of_direct_absorption_at_10_per_μm_eV": 2.82, "direct_absorption_at_589_nm_per_μm": 0.19, "efficiency_of_an_ideal_solar_cell_0.5_μm_thick_by_direct_absorption_percent": 12.2}, "structure": {"cell": {"a": 3.877, "c": 13.989}, "sites": [["Cm", "2b", 0, 0, 0.25], ["Br", "4f", "1/3", "2/3", 0.1119]], "relaxed_in": "r²SCAN+rVV10", "starting_structure": "a guess, made by putting other elements into another crystal's structure, with its cell estimated from like compounds, by learned potentials and a fit to DFT's volumes"}, "ground_state": {"method": "r²SCAN+rVV10", "program": "dft", "energy_above_hull_meV_per_atom": 0, "magnetic_order": "antiferromagnetic", "kind_of_order_is_decided_in_this_method": false}, "notes_on_the_results": {"notes": ["Every transition is moved up by 0.97 eV, which makes the least direct gap 1.70 eV, as in HSE06. The band gap in HSE06 is 1.45 eV, and without phonons nothing is absorbed between the two.", "The transition across r²SCAN+rVV10's least direct gap, at A, is weak: its Kane energy 2|p|²/m is 0.05 eV, as a mean over polarisations (0.00 across c and 0.15 along c). The first transition at that point whose mean Kane energy is 1 eV or more lies 1.15 eV higher.", "Direct absorption that is under 1 per μm, but can still matter in a thick piece, begins at the least direct gap of 1.70 eV.", "Some polarisation reaches 1 per μm at 1.72 eV, but from 1.84 to 2.31 eV none does, and only at 2.33 eV do they all. By axis, it is first reached at 2.33 eV across c and 1.72 eV along c. In between, the strongest absorption falls back to 0.24 per μm, at 2.08 eV.", "Up to 9 eV, the mean ε₂, smoothed by 0.1 eV, has peaks of 7.7 at 3.8 eV, 3.9 at 6.2 eV and 6.8 at 8.6 eV.", "Light of 589 nm lies above the direct gap, so the index there is the real part of a complex one, which we haven't tested and which can change fast with the wavelength. The mean index rises by 0.2298 from 656 to 486 nm, for an Abbe number of 6.5, which doesn't count, since the crystal absorbs at or near those wavelengths.", "Sunlight (AM1.5G) offers 31.0 mA/cm² above the band gap of 1.45 eV, of which a film 500 nm thick on a mirror, with no reflection at its front, absorbs 11.8 by direct transitions. With only the radiative loss of a perfect absorber with that gap, a film's efficiency would be 12.2%. That is as uncertain as the absorption near the edge.", "The shift exceeds the gap that it corrects, so the strength of the absorption near the edge is uncertain. Where that absorption is strong, the index is uncertain too, even at long wavelengths. In a magnet one shift for all transitions is crude, and those within an ion's own shell, which colour many such crystals, are missing. Local fields would lower the index and the absorption most for light polarised perpendicular to its layers. In our tests on four layered semiconductors, that index less the one within the layers was 0.2 to 0.6 too high, so a large birefringence may be half the real one, and a small one many times too small or of the wrong sign. With Cm, spin–orbit coupling could lower the edge by anything from almost nothing to about 1.2 eV, and no value from this spectrum is corrected for that. If p, d or f levels of Cm form a band edge, spin–orbit coupling mixes them, which can brighten a weak or forbidden transition, though not one that parity forbids, and can shrink the spread between polarisations. r²SCAN+rVV10 misplaces the f levels of Cm, so the transitions from or to them are unreliable.", "A weaker band lies below the main absorption, and the onset at 1 per μm may be either's.", "The remaining notes are on the crystal's structure and ground state.", "The magnetic order is undecided, since the lowest states are too close to rank with confidence.", "The gap depends on the order: in r²SCAN+rVV10 and on the same k-points, another state, with a net moment of 8.0 μB per formula unit, has a gap that is 0.24 eV narrower.", "In r²SCAN+rVV10, a gap as narrow as this crystal's is often half the real one, or less."]}, "run_times": {"this_property": ["HSE06 single point with band energies (6 atoms, 54 k-points, bands at 2 k-points, spin-polarised): 49 s on 16 vCPUs (Intel Xeon).", "r²SCAN+rVV10 single point with independent-particle optics, 2 runs (6 atoms, 300 k-points, spin-polarised): 86 s (1 k-point for the optics, 35 empty bands) and 8.4 min (57 empty bands, k·p interpolation between the k-points) on 4 vCPUs (Intel Xeon).", "Together these used 52 vCPU-minutes."]}}